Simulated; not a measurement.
{"formula": "Tl3Tb2YS6", "space_group": "C2/m", "property": "effective masses", "method": {"name": "r²SCAN+rVV10 without spin–orbit coupling or phonons, as the bare bands' conductivity masses, averaged over each edge's carriers at 300 K", "program": "Our DFT code and BoltzTraP2 26.3.1", "known_error": "We have no test with 4f electrons in the core, and in our tests against HSE06 with spin–orbit coupling, r²SCAN's mean masses were 8% off for the electrons of 12 semiconductors and 13% off for the holes of nine, which were mostly too light."}, "notes": ["A carrier's mass is the harmonic mean over directions.", "The distance to the next band is the least at one k-point, among the states within 0.1 eV of the edge.", "Spin–orbit coupling on its heavy atoms can change the masses markedly.", "Real 4f levels, which are left out, can lie within the gap, and then take the place of a band edge.", "Coordinates of k are in the reciprocal axes of the conventional cell.", "The remaining notes are on the crystal's structure and ground state.", "Tb is calculated as trivalent, with its 4f electrons held in the core, so their moment and levels are left out. Its PAW file is pslibrary's, regenerated with an added f projector that was set by agreement with VASP.", "The gap in r²SCAN+rVV10 is typically 20 to 30% too narrow, by our tests.", "With spin–orbit coupling a gap in r²SCAN+rVV10 is usually too narrow, so it needn't be nearer the real one than the gap without.", "The ground state's values with spin–orbit coupling are our DFT code's without it, plus the changes that VASP finds in r²SCAN, since our DFT code can't add it with our PAW files that hold 4f electrons in the core."], "caution": "The crystal's structure or ground state is in some doubt; see the notes after the results.", "structure": {"cell": {"a": 6.932, "b": 12.007, "c": 7.806, "beta": 107.23}, "sites": [["Tl", "2a", 0, 0, 0], ["Tl", "4g", 0, 0.3332, 0], ["Tb", "4h", 0, 0.1667, 0.5], ["Y", "2d", 0, 0.5, 0.5], ["S", "4i", 0.2345, 0, 0.7008], ["S", "8j", 0.2332, 0.3338, 0.7006]], "relaxed_in": "r²SCAN+rVV10", "starting_structure": "a calculated one from the Alexandria database"}, "values": {"electron_mass_mₑ": 1.0, "electron_masses_by_direction_mₑ": {"normal to the ab plane": 0.78, "along b": 1.2, "along a": 1.3}, "electron_density_of_states_mass_mₑ": 2.7, "effective_density_of_conduction_states_at_300_K_per_cm3": 1.1e+20, "conduction_bottom_at": "zone-boundary point k = (0, 1, 0)", "distance_to_the_next_conduction_band_eV": 0.03, "hole_mass_mₑ": 0.36, "hole_masses_by_direction_mₑ": {"normal to the ab plane": 0.2, "along b": 0.59, "along a": 0.59}, "hole_density_of_states_mass_mₑ": 0.4, "effective_density_of_valence_states_at_300_K_per_cm3": 6.3e+18, "valence_top_at": "zone-boundary point k = (0, 0, 0.5)", "distance_to_the_next_valence_band_eV": 1.05}, "ground_state": {"method": "r²SCAN+rVV10", "program": "our DFT code", "energy_above_hull_meV_per_atom": 0, "magnetic_order_without_4f_moments": "none"}, "notes_on_the_results": {"notes": ["The remaining notes are on the crystal's structure and ground state.", "The ground state's band edges weren't searched for again with spin–orbit coupling, so its gap with that may be too wide."]}, "run_times": {"this_property": ["Our DFT code, r²SCAN+rVV10 single point with band energies, 6 runs (12 atoms, 40 k-points): from 6 s (bands at 55 k-points) to 22 s (bands at 320 k-points) on 16 vCPUs, summing to 81 s.", "BoltzTraP2, band interpolation and Boltzmann transport (12 atoms, 4 bands, 683 irreducible k-points): 44 s on 4 vCPUs (AMD EPYC).", "Together these used 25 vCPU-minutes."]}}